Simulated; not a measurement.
{"formula": "Au3SnP7", "space_group": "P2_1/m", "property": "doping limits", "method": {"name": "r²SCAN supercells of the charged native defects, at one k-point, corrected for their size, and set against HSE06's band edges", "program": "VASP 6.6.1, with our DFT code for the band edges and the permittivity, and pydefect 0.10.1 for the correction", "known_error": "Where two crystals' limits differed by 0.75 eV or more, the one with the lower value had reached the higher measured carrier density in 26 of 26 p-type pairs, mostly against three oxides, and 36 of 47 n-type ones, and in wide gaps the limits can be too hopeful by 0.7 eV or more."}, "notes": ["A limit is the Fermi level at which the first of these native defects costs nothing, and says nothing of whether a dopant dissolves or is shallow."], "caution": "The crystal's structure or ground state is in some doubt; see the notes after the results.", "structure": {"cell": {"a": 6.331, "b": 11.06, "c": 6.449, "beta": 108.72}, "sites": [["Au", "2e", 0.0715, 0.25, 0.3157], ["Au", "4f", 0.3146, 0.6, 0.6881], ["Sn", "2e", 0.69, 0.25, 0.9585], ["P", "2e", 0.2635, 0.25, 0.7146], ["P", "4f", 0.1653, 0.0788, 0.8337], ["P", "4f", 0.2004, 0.5882, 0.2908], ["P", "4f", 0.2812, 0.0917, 0.195]], "relaxed_in": "r²SCAN", "starting_structure": "a calculated one from the Materials Project"}, "values": {"host_band_gap_eV": 0.47, "p_type_limit_above_valence_band_eV": -0.68, "n_type_limit_below_conduction_band_eV": -0.33, "growth_for_these_limits": "the best for each doping"}, "ground_state": {"method": "r²SCAN", "program": "our DFT code", "energy_above_hull_meV_per_atom": 0, "magnetic_order": "none"}, "notes_on_the_results": {"notes": ["The limits are from vacancies of Au, Sn and P; interstitial Au, Sn and P; the antisites Au on Sn, Au on P, Sn on Au, Sn on P, P on Au and P on Sn. Of the sites of P, only three were calculated. Net charges are in brackets, with any spin. The elements' usual charges are no guide here, so each is taken with its electrons paired at growing charges of both signs, up to one that is too great for it, and beyond 4 only as far as its ions' full charges lead. Unpaired electrons are tried where one of those states has a level for them. A listed state needn't be the defect's stable one anywhere in the gap, and at a high charge may include carriers that the host traps beside it. A defect that rebuilds its bonds in a way that wasn't calculated may cost less, which would make a limit too hopeful. The supercell has 66 atoms, and its images lie 10.4 Å apart. There, at one mean-value k-point, away from Γ, VASP relaxed 215 defect structures with PBEsol, and then, with r²SCAN, each defect's best at each charge that it held. A relaxation stops, often at its first step in the second functional, once it is predicted to gain under 4 meV more in the first or 8 meV in the second, and that gain is counted. One that runs out of steps may have up to 50 meV left. The size correction (after Kumagai and Oba) uses a static permittivity of 16.7 to 19.2 by axis, from our DFT code's perturbation theory with r²SCAN. That functional gives this crystal a direct gap of only 0.41 eV, so the permittivity is a rough one, from a coarse k-mesh that avoids the points of high symmetry.", "Aligned by the mean electrostatic potential, HSE06's valence-band top lies 0.25 eV below r²SCAN's, and its conduction-band bottom 0.09 eV above r²SCAN's, whose gap is 0.13 eV with the supercell's settings. These values leave out spin–orbit coupling, which widens the ground state's gap by 0.02 eV. The chemical potentials are bounded by the crystal's competing phases, calculated in our DFT code with r²SCAN at 0 K. Any lower form of its own formula is ignored.", "p-type limit: −0.68 eV, counted from the valence-band top into the gap, and so inside the band. Only with the Fermi level there would Sn on Au (3+) cost nothing. This is in the growth that favours p-type doping most, with chemical potentials, counted from the elements at 0 K, of −0.41 eV for Au, −0.30 eV for Sn and 0.00 eV for P, in equilibrium with elemental P and solid Au₂P₃ from the Materials Project.", "In that growth, with the Fermi level at the valence-band top, the formation energies, in the order in which the donors would pin it, are 2.05 eV for Sn on Au (3+), 1.65 eV for Sn on Au (2+, spin 1/2), 1.83 eV for P on Au (2+), 3.71 eV for interstitial P (3+), 5.18 eV for interstitial Sn (4+), 1.39 eV for Sn on Au (+), 2.88 eV for Au on P (2+), 4.37 eV for interstitial Sn (3+, spin 1/2), 4.82 eV for interstitial Au (3+), 3.47 eV for interstitial Sn (2+), 1.77 eV for Sn on P (+), 3.59 eV for interstitial P (2+, spin 1/2), 1.83 eV for P on Sn (+), 1.84 eV for P on Au (+, spin 1/2), 1.87 eV for interstitial Au (+), 2.34 eV for Au on P (+, spin 1/2), 2.40 eV for the P vacancy (+), 2.82 eV for interstitial P (+) and 3.81 eV for interstitial Sn (+, spin 1/2). Where a defect costs more at a greater charge, by these energies it never takes that charge with the Fermi level in the gap. Sn on Au (3+) has 3 P at 2.54 to 2.61 Å and 2 Au at 2.85 to 2.89 Å, where Au had 3 P at 2.47 Å, 1 Sn at 2.75 Å and 2 Au at 2.95 Å (of which 1 Sn is now 3.11 Å away).", "n-type limit: −0.33 eV, counted from the conduction-band bottom into the gap, and so inside the band. Only with the Fermi level there would the Au vacancy (−) and Au on Sn (3−) cost nothing. This is in the growth that favours n-type doping most, with chemical potentials, counted from the elements at 0 K, of −0.31 eV for Au, −0.02 eV for Sn and −0.09 eV for P, in equilibrium with solid SnP from our own calculations. The limit depends on how stable solid SnP really is, for which only a predicted structure was used.", "In that growth, with the Fermi level at the conduction-band bottom, the formation energies, in the order in which the acceptors would pin it, are 0.33 eV for the Au vacancy (−), 1.00 eV for Au on Sn (3−), 0.44 eV for Sn on P (−), 1.58 eV for the P vacancy (3−), 2.25 eV for the Sn vacancy (4−), 1.16 eV for Au on Sn (2−, spin 1/2), 1.41 eV for Au on P (2−), 2.34 eV for the Sn vacancy (3−, spin 1/2), 2.85 eV for P on Sn (3−), 4.06 eV for Au on P (4−), 3.27 eV for Au on P (3−, spin 1/2), 2.20 eV for P on Sn (2−, spin 1/2), 2.31 eV for P on Au (2−), 1.29 eV for the P vacancy (−), 2.64 eV for the Sn vacancy (2−), 1.36 eV for Au on P (−, spin 1/2), 1.57 eV for Au on Sn (−), 1.65 eV for P on Sn (−), 6.98 eV for interstitial Sn (4−), 5.52 eV for interstitial P (3−), 6.11 eV for interstitial Sn (3−, spin 1/2), 2.26 eV for Sn on Au (−), 2.27 eV for P on Au (−, spin 1/2), 4.96 eV for interstitial P (2−, spin 1/2), 5.02 eV for interstitial Sn (2−), 2.85 eV for interstitial P (−) and 4.57 eV for interstitial Sn (−, spin 1/2). Where a defect costs more at a greater charge, by these energies it never takes that charge with the Fermi level in the gap. Around the Au vacancy (−), its 3 nearest P (at first 2.47 Å away) move about 0.1 Å inwards, its nearest Sn (at first 2.75 Å away) moves about 0.15 Å inwards, and its 2 nearest Au (at first 2.95 Å away) move about 0.2 Å outwards.", "The Au vacancy (+), the Sn vacancy (2+), the Sn vacancy (+), the P vacancy (3+), the P vacancy (2+), interstitial Au (2+), Au on Sn (+), Au on P (4+), Au on P (3+), Sn on P (3+), Sn on P (2+), P on Au (4+), P on Au (3+), P on Sn (3+) and P on Sn (2+) are left out, since each doesn't hold that charge here, and takes electrons from the valence band or from distant atoms. The Au vacancy (3−), the Au vacancy (2−), interstitial Au (−), Sn on Au (3−), Sn on Au (2−), Sn on P (3−), Sn on P (2−), P on Au (4−), P on Au (3−), P on Sn (5−) and P on Sn (4−) are left out, since each doesn't hold that charge here, and gives electrons to the conduction band or to distant atoms. Whether a defect holds a charge was tested only in PBEsol or r²SCAN, so a state that is left out might be held with the Fermi level between r²SCAN's band edge and HSE06's. Both limits lie beyond r²SCAN's own band edges, so such a state could pin the Fermi level sooner. A hole or an electron in a wide orbital that is made of a band's own states is taken to move with that band's edge from r²SCAN to HSE06. The formation energies above include that change, which is 0.51 eV for the P vacancy (+), 0.51 eV for interstitial Au (3+), 0.51 eV for interstitial Sn (4+), 0.09 eV for interstitial Sn (+, spin 1/2), 0.25 eV for interstitial Sn (3+, spin 1/2), 0.51 eV for Au on P (2+), 0.25 eV for Au on P (+, spin 1/2), 0.51 eV for Sn on Au (3+), 0.25 eV for Sn on Au (2+, spin 1/2), 0.51 eV for Sn on P (+), 0.25 eV for P on Au (+, spin 1/2), 0.51 eV for P on Sn (+), 0.51 eV for the Sn vacancy (2−), 0.25 eV for the Sn vacancy (3−, spin 1/2), 0.18 eV for interstitial Sn (2−), 0.36 eV for interstitial Sn (4−), 0.09 eV for interstitial Sn (−, spin 1/2), 0.27 eV for interstitial Sn (3−, spin 1/2), 0.36 eV for interstitial P (3−), 0.27 eV for interstitial P (2−, spin 1/2), 0.51 eV for Au on Sn (−), 0.25 eV for Au on Sn (2−, spin 1/2), 0.36 eV for Au on P (4−), 0.27 eV for Au on P (3−, spin 1/2), 0.18 eV for Sn on Au (−), 0.09 eV for P on Au (−, spin 1/2), 0.18 eV for P on Sn (3−) and 0.09 eV for P on Sn (2−, spin 1/2).", "The remaining notes are on the crystal's structure and ground state.", "In r²SCAN, a gap as narrow as this crystal's is often half the real one, or less."]}, "run_times": {"this_property": ["Our DFT code, r²SCAN single point (22 atoms, 24 k-points): 18 s on 4 vCPUs (AMD EPYC).", "Our DFT code, HSE06 single point with band energies, 3 runs (22 atoms, 40 k-points): from 3.0 min (bands at 4 k-points) to 4.3 min (bands at 10 k-points) on 32 vCPUs (AMD EPYC), summing to 12 min.", "Our DFT code, r²SCAN single point with band energies (22 atoms, 48 k-points, bands at 4 k-points): 10 s on 16 vCPUs (AMD EPYC).", "Our DFT code, r²SCAN DFPT permittivity and Born charges with their ground state (22 atoms, 18 k-points): 3.5 min on 16 vCPUs (AMD EPYC).", "Our DFT code, r²SCAN DFPT Γ-point phonons with their ground state (22 atoms, 18 k-points): 26 min on 16 vCPUs (AMD EPYC).", "pydefect, finite-size charge corrections, 263 runs: 2 to 3 s each on 4 vCPUs, summing to 9.1 min.", "Its runs, timed or not, include those on the perfect crystal, and any on an element, but not those behind its hull of competing phases."]}}